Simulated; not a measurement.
{"formula": "Rb2Rh(NO3)5·H2O", "space_group": "P-1", "property": "elastic stiffness", "method": {"name": "r²SCAN, from the stresses under strains of about 1% with the atoms relaxed, at 0 K", "program": "dft", "known_error": "In our tests of r²SCAN on semiconductors and insulators without moments, the bulk modulus was typically 6% from the measured one (167 crystals), and the shear modulus 4%, mostly too high (57)."}, "notes": ["The constants are the independent ones, in Voigt's notation, with x along a and y in the plane of a and b.", "The first three moduli are a polycrystal's, as Hill's means of Reuss's and Voigt's bounds, and they give the sound speeds and the Debye temperature. The hydrostatic bulk modulus is a single crystal's, in the limit of zero pressure. The minimum conductivity is Cahill's estimate of what vibrations alone would carry in the same solid fully disordered, at high temperature, and isn't the crystal's.", "An elastically stable crystal can still have unstable vibrations.", "The remaining notes are on the crystal's structure and ground state.", "In our tests on compounds of Rh, Ir, Pd, Pt or Au with oxygen or a halogen, the gap in r²SCAN was typically 30 to 50% narrower than HSE06's, which may itself be too wide."], "structure": {"cell": {"a": 7.293, "b": 8.622, "c": 11.991, "alpha": 80.48, "beta": 72.89, "gamma": 74.61}, "sites": [["Rb", "2i", 0.0185, 0.1844, 0.3068], ["Rb", "2i", 0.4593, 0.2762, 0.9041], ["Rh", "1a", 0, 0, 0], ["Rh", "1h", 0.5, 0.5, 0.5], ["N", "2i", 0.0112, 0.1944, 0.7709], ["N", "2i", 0.125, 0.6598, 0.9431], ["N", "2i", 0.313, 0.4476, 0.3245], ["N", "2i", 0.3677, 0.8496, 0.4373], ["N", "2i", 0.4056, 0.9075, 0.8461], ["H", "2i", 0.1849, 0.4208, 0.5454], ["H", "2i", 0.2339, 0.3809, 0.6674], ["O", "2i", 0.0154, 0.2077, 0.0525], ["O", "2i", 0.0346, 0.7742, 0.3223], ["O", "2i", 0.0732, 0.91, 0.1531], ["O", "2i", 0.1173, 0.5586, 0.8843], ["O", "2i", 0.1281, 0.2543, 0.7957], ["O", "2i", 0.2069, 0.3782, 0.4072], ["O", "2i", 0.2316, 0.4641, 0.6004], ["O", "2i", 0.25, 0.9776, 0.4627], ["O", "2i", 0.2518, 0.6428, 0.9948], ["O", "2i", 0.2952, 0.9757, 0.9423], ["O", "2i", 0.303, 0.461, 0.2235], ["O", "2i", 0.3302, 0.8748, 0.7775], ["O", "2i", 0.3628, 0.7323, 0.5233], ["O", "2i", 0.4165, 0.1174, 0.1649], ["O", "2i", 0.4425, 0.5132, 0.343], ["O", "2i", 0.4849, 0.8256, 0.3418]], "relaxed_in": "r²SCAN", "starting_structure": "a calculated one from the Materials Cloud three-dimensional crystals database, as copied in the data set Massive Atomic Diversity"}, "values": {"bulk_modulus_GPa": 15.2, "shear_modulus_GPa": 7.9, "young_modulus_GPa": 20.2, "poisson_ratio": 0.28, "elastically_stable": true, "elastic_constants_GPa": {"C11": 27.4, "C12": 10.3, "C13": 10.3, "C22": 23.9, "C23": 13.5, "C33": 21.1, "C44": 10.6, "C55": 10.8, "C66": 10.4, "C14": 3.5, "C15": -2.9, "C16": -1.8, "C24": -2.3, "C25": -0.8, "C26": 0.6, "C34": -4.6, "C35": -2.9, "C36": -0.5, "C45": -1.0, "C46": -0.7, "C56": 1.5}, "density_g_per_cm3": 2.89, "hydrostatic_bulk_modulus_GPa": 14.8, "bulk_modulus_bounds_GPa": [14.8, 15.6], "shear_modulus_bounds_GPa": [6.9, 8.9], "universal_anisotropy_index": 1.6, "bulk_over_shear_modulus": 1.93, "young_moduli_along_x_y_z_GPa": [18.0, 14.4, 10.3], "linear_compressibilities_along_x_y_z_per_TPa": [17.6, 17.5, 32.8], "longitudinal_sound_speed_km_per_s": 2.98, "transverse_sound_speed_km_per_s": 1.65, "mean_sound_speed_km_per_s": 1.84, "debye_temperature_K": 231, "minimum_lattice_thermal_conductivity_W_per_m_K": 0.62}, "ground_state": {"method": "r²SCAN", "program": "dft", "energy_above_hull_meV_per_atom": 0, "magnetic_order": "none"}, "run_times": {"this_property": ["r²SCAN relaxation in a fixed cell for the elastic constants, 13 runs (52 atoms, 32 k-points): from 53 s (9 steps) to 3.0 min (8 steps) on 16 vCPUs, summing to 25 min."]}}